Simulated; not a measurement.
{"formula": "La2Mo2C3", "space_group": "P2_1/c", "property": "electric field gradients and quadrupole couplings", "method": {"name": "r²SCAN", "program": "dft", "known_error": "In our tests on 74 crystals, 83 quadrupole couplings of various elements lay typically 10% from the measured ones, and within 25% four times in five, though small ones can be far off."}, "notes": ["The gradients are for atoms at rest. Vzz is the tensor's principal value of largest size. A coupling is the size of eQVzz/h, for the isotope's tabulated quadrupole moment Q (Stone, IAEA, INDC(NDS)-0833, 2021). A site's number counts its element's sites in the structure's order."], "caution": "Some of these results are doubtful; see the notes after them.", "structure": {"cell": {"a": 5.977, "b": 6.774, "c": 12.31, "beta": 112.96}, "sites": [["La", "4e", 0.1623, 0.208, 0.0928], ["La", "4e", 0.2313, 0.0017, 0.3654], ["Mo", "4e", 0.3183, 0.742, 0.1648], ["Mo", "4e", 0.3301, 0.0117, 0.8799], ["C", "4e", 0.0167, 0.1385, 0.8516], ["C", "4e", 0.3848, 0.6962, 0.5139], ["C", "4e", 0.4655, 0.0208, 0.7442]], "relaxed_in": "r²SCAN", "starting_structure": "a guess, made by putting other elements into another crystal's structure, and relaxing or resizing it with learned potentials"}, "values": {"sites": {"La1": {"Vzz_1e21_V_per_m2": 18.6, "asymmetry": 0.82, "Vzz_axis": "at 77° to its shortest bond (to C)", "isotope": "139La", "quadrupole_coupling_size_MHz": 92.6, "highest_NQR_line_MHz": 18.4}, "La2": {"Vzz_1e21_V_per_m2": -19.1, "asymmetry": 0.33, "Vzz_axis": "towards a neighbouring C", "isotope": "139La", "quadrupole_coupling_size_MHz": 95.3, "highest_NQR_line_MHz": 20.2}, "Mo1": {"Vzz_1e21_V_per_m2": -5.46, "asymmetry": 0.2, "isotope": "95Mo", "quadrupole_coupling_size_MHz": 2.91, "highest_NQR_line_MHz": 0.864}, "Mo2": {"Vzz_1e21_V_per_m2": -7.86, "asymmetry": 0.88, "isotope": "95Mo", "quadrupole_coupling_size_MHz": 4.18, "highest_NQR_line_MHz": 1.13}, "C1": {"Vzz_1e21_V_per_m2": -2.28, "asymmetry": 0.08}, "C2": {"Vzz_1e21_V_per_m2": 1.72, "asymmetry": 0.96}, "C3": {"Vzz_1e21_V_per_m2": 1.75, "asymmetry": 0.81}}}, "ground_state": {"method": "r²SCAN", "program": "dft", "energy_above_hull_meV_per_atom": 0, "magnetic_order": "none"}, "notes_on_the_results": {"notes": ["At Mo1, Mo2, C1, C2 and C3, a coarser mesh of k-points may change the gradient by up to a quarter, or by 0.04 × 10²¹ V/m² where it is small.", "Where the asymmetry is near 1, Vzz's sign and axis say little.", "The remaining notes are on the crystal's structure and ground state.", "Learned potentials relaxed some other structures of this formula and put them higher, and DFT didn't calculate them, so one may still be lower."]}, "run_times": {"this_property": ["r²SCAN single point with electric field gradients, 2 runs (28 atoms): 20 s (108 k-points) and 36 s (240 k-points) on 16 vCPUs (AMD EPYC)."]}}